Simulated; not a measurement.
{"property": "formation energy and charge levels of a defect in a 2D semiconductor or insulator", "host": "monolayer HfS₂ (1T)", "formula": "HfS2", "defect": "Nb on a site of Hf beside C on a site of S", "symbol": "Nb_Hf–C_S", "series": ["Atoms on a site of Hf, beside C on a site of S, in monolayer HfS₂, with what is put in changing", "Monolayers with Nb on the site of a cation beside C on the site of an anion, with the host changing"], "method": "Plane-wave PAW DFT in our DFT code, on a free-standing monolayer that repeats only in its plane, with no symmetry and no vibrations. r²SCAN+rVV10 made 72 rough relaxations in a cell of 36 sites at one k-point, from different sites, remade bonds, random moves and net spins, and from the lowest neutral shapes among 120 relaxations in a learned potential. The search had no starts from the learned potential PET-MAD. In 3,051 other cases its starts gave a neutral form over 0.1 eV (4% of a typical gap) below the other first starts' in 1.0%, and such a form of another defect in 2.4%. That test covered only neutral states. r²SCAN+rVV10 relaxed the lowest few at each charge in the main cell of 108 sites at Γ, and HSE06, which has no dispersion here, relaxed the lowest few of those, and each charge's shape at the next. r²SCAN+rVV10 also tried HSE06's lowest. rev-vdW-DF2 relaxed only r²SCAN+rVV10's lowest, or failing that HSE06's. Each of these three functionals has its own lattice, which is held. Forces were brought under 0.025 eV/Å. The charges from −2 to +2 were tried. The screened hybrid is a single point on HSE06's structure. It is r²SCAN with a share of exact exchange that follows the sheet's calculated screening, from 10% at short range to 100% at long range. Spin–orbit coupling is only in the values that name it, which are single points with any moment along the normal. Each listed charge's lowest state in the main cell was tested by our DFT code's search for lower electronic states. A charged cell is corrected to a lone defect by our own form of the dielectric-slab correction (after Komsa and others, Phys. Rev. X 4, 031044), with r²SCAN+rVV10's static polarisabilities and the far atoms' potentials.", "lab_check_and_known_error": "This kind missed its lab check for levels, sites and ionisation energies, and passed it for the type of doping. The levels were measured by tunnelling in Mo and W dichalcogenides on substrates, while these sheets are free, and are themselves uncertain by 0.1 to 0.35 eV. With spin–orbit shifts added, HSE06's one-electron levels missed 21 measured depths by 0.30 eV on average (14% of the gap, against a mark of 10%), mostly by being shallower, and ordered 87% of clearly different pairs rightly. Its charge transition levels missed 12 by 0.29 eV (15%), the screened hybrid's by 0.27 (14%), and both ordered only 55% rightly. HSE06 had the measured type of doping in 24 of 26 cases, and the site, shape or spin in 10 of 14, some of them measured on thicker crystals, and two hosts' ionisation energies missed by 3% on average. Before doubtful measurements were set aside those were 25 of 29, 10 of 15 and, for three hosts, 6%. No formation energy was checked against a measurement. In r²SCAN+rVV10, and mostly in Mo and W dichalcogenides, a cell about twice as large moved formation energies and levels by 0.02 eV on average (under 1% of the mean energy or gap), though a shallow carrier's can move by 0.2. In that functional VASP repeated 49 formation energies to 0.02 eV on average (0.7% of their mean size), and 99 levels to under 0.01 eV (0.3% of the gap). In 59 cases from across this kind, a search with three times the starts found an HSE06 state that was over 0.1 eV lower (4% of a typical gap) at 10 of 195 charges, by up to 0.85 eV, though at none in a Mo or W dichalcogenide.", "definitions": "A defect counts as named while its guests stay near their sites and no other atom leaves its own by most of a bond. Other defects of the same atoms, such as swaps, weren't searched in full. Charge transition levels are thermodynamic, between the lowest shapes and spins found at each charge, and include the weakly screened energy of charging a sheet in vacuum. Of the band gaps, only the screened hybrid's and G₀W₀'s have that energy too, so a level just beyond another method's edge (a negative depth) can be inside a free sheet's gap. The screened hybrid's depths can be a few tenths of an eV too large, as its gap is mostly wider than G₀W₀'s and lacks spin–orbit coupling. A substrate or a dielectric would narrow the gap, and make donors and acceptors shallower. A carrier spreads over the cell if its mean weight on the outer half of the atoms is over 60% of that on all. A charge that is only such a carrier isn't counted, and a method that doesn't hold a charge has no value for its levels. A defect that is positive at mid-gap acts as a donor, and one that is negative as an acceptor, while a neutral one may still be a deep trap. There two charges are given where a level lies within 0.1 eV, and a neutral defect's spread carrier counts as given up. The screening length is 2π times the in-plane polarisability. One-electron levels are Kohn–Sham eigenvalues above that method's valence band, aligned by the far atoms with no charge correction. They're among the ten bands on either side of the last filled one, less those that spread over the cell. Without spin or spin–orbit coupling each holds two electrons. HSE06's solid reservoirs have r²SCAN+rVV10's cells, which are scaled to its own minimum unless they hold layers, chains or molecules. In a limit that is rich in one of the host's elements, the monolayer sets the other's, and no further compound is considered. A method in which the monolayer is unstable against its elements has no such limits. Heights count from the bent sheet, and nearest atoms are in Å from the defect's middle, with z along the normal. Moments are Hirshfeld's. A small v is a vacancy.", "notes": ["The charge +3 wasn't tried, and may be stable too."], "host_values": {"lattice_constants_Å": {"HSE06": [3.649], "r²SCAN+rVV10": [3.633], "rev-vdW-DF2": [3.629]}, "bonds_in_HSE06_Å": {"Hf–S": [2.55]}, "band_gap_eV": {"HSE06": 2.18, "screened hybrid": 3.05, "r²SCAN+rVV10": 1.63, "rev-vdW-DF2": 1.22, "r²SCAN+rVV10 with spin–orbit coupling": 1.56, "G₀W₀ from r²SCAN, on HSE06's structure": 3.04}, "valence_band_from_the_vacuum_eV": {"HSE06": -7.06, "screened hybrid": -7.5, "r²SCAN+rVV10": -6.71, "rev-vdW-DF2": -6.52, "r²SCAN+rVV10 with spin–orbit coupling": -6.64}, "static_screening_length_in_r²SCAN+rVV10_Å": 101.8, "carriers_trapped_by_the_perfect_sheet": {"about": "In the same cells and methods, the sheet with no defect was searched for a pair of holes or of electrons that traps itself, from joined atoms and broken bonds, and in HSE06 for a single carrier, from a few distortions. A positive depth means that they are lower trapped than in the band, and a negative one that the state is metastable. No barrier to trapping was calculated, and none of this was checked against a measurement.", "states": [{"carriers": "two holes", "structure_in_HSE06": "Of the host's atoms, these have drawn together: S–S from 3.65 to 2.09 Å. Of the host's atoms, these have drawn apart: Hf–S from 2.55 to 3.66 Å (×2). The sheet bends by 0.2 Å across the cell.", "transition": "(+2/0)", "above_the_valence_band_eV": {"HSE06": -0.27, "screened hybrid": 0.06, "r²SCAN+rVV10": -0.7}}]}, "formation_energy_eV_per_formula_unit": {"HSE06": -5.32, "r²SCAN+rVV10": -5.21, "rev-vdW-DF2": -4.72}}, "formation_energy_when_neutral_eV": {"caution": "Some of these results are doubtful; see the notes after them.", "from bcc Nb, graphite, hcp Hf and α-S": {"HSE06": 6.68, "r²SCAN+rVV10": 6.34, "rev-vdW-DF2": 5.78}, "on the two limits": "They are lower bounds, since a guest's own compounds with the host's elements may form first, which can raise them by several eV.", "Hf-rich, with Nb from bcc Nb and C from graphite": {"HSE06": 4.03, "r²SCAN+rVV10": 3.73, "rev-vdW-DF2": 3.43}, "S-rich, with Nb from bcc Nb and C from graphite": {"HSE06": 1.37, "r²SCAN+rVV10": 1.13, "rev-vdW-DF2": 1.07}, "notes_on_the_results": {"caution": ["A carrier spreads over the cell, so this value depends on the cell's size. In r²SCAN+rVV10 it moves by +0.21 eV from Γ to the zone's boundary."]}}, "energy_to_part_it_into_its_two_neutral_defects_eV": {"HSE06": 1.02, "r²SCAN+rVV10": 1.44, "rev-vdW-DF2": 1.5}, "charge_with_the_Fermi_level_at_mid_gap": {"HSE06": "-1", "screened hybrid": "-1", "r²SCAN+rVV10": "-1", "rev-vdW-DF2": "-1"}, "charges_stable_within_the_gap": {"HSE06": [2, 1, -1], "screened hybrid": [2, 1, -1, -2]}, "charge_transition_levels": [{"transition": "(+2/+1)", "from_the_vacuum_eV": {"HSE06": -6.82, "screened hybrid": -6.81, "r²SCAN+rVV10": -6.8, "rev-vdW-DF2": -6.86, "r²SCAN+rVV10 with spin–orbit coupling": -6.79}, "above_the_valence_band_eV": {"HSE06": 0.24, "screened hybrid": 0.68, "r²SCAN+rVV10": -0.09, "rev-vdW-DF2": -0.34, "r²SCAN+rVV10 with spin–orbit coupling": -0.15}, "below_the_conduction_band_eV": {"HSE06": 1.95, "screened hybrid": 2.37, "r²SCAN+rVV10": 1.71, "rev-vdW-DF2": 1.56, "r²SCAN+rVV10 with spin–orbit coupling": 1.72}}, {"transition": "(+1/0)", "caution": "Some of these results are doubtful; see the notes after them.", "from_the_vacuum_eV": {"HSE06": -5.93, "screened hybrid": -6.11, "r²SCAN+rVV10": -6.36, "rev-vdW-DF2": -6.48, "r²SCAN+rVV10 with spin–orbit coupling": -6.4}, "above_the_valence_band_eV": {"HSE06": 1.12, "screened hybrid": 1.39, "r²SCAN+rVV10": 0.35, "rev-vdW-DF2": 0.04, "r²SCAN+rVV10 with spin–orbit coupling": 0.24}, "below_the_conduction_band_eV": {"HSE06": 1.06, "screened hybrid": 1.67, "r²SCAN+rVV10": 1.28, "rev-vdW-DF2": 1.18, "r²SCAN+rVV10 with spin–orbit coupling": 1.32}, "notes_on_the_results": {"caution": ["A carrier spreads over the cell at one of the two charges, so this value depends on the cell's size. In r²SCAN+rVV10 it moves by +0.13 eV from Γ to the zone's boundary. In HSE06 the charge 0 is never the lowest (negative U)."]}}, {"transition": "(0/-1)", "caution": "Some of these results are doubtful; see the notes after them.", "from_the_vacuum_eV": {"HSE06": -6.78, "screened hybrid": -6.81, "r²SCAN+rVV10": -6.48, "rev-vdW-DF2": -6.3, "r²SCAN+rVV10 with spin–orbit coupling": -6.43}, "above_the_valence_band_eV": {"HSE06": 0.28, "screened hybrid": 0.69, "r²SCAN+rVV10": 0.23, "rev-vdW-DF2": 0.22, "r²SCAN+rVV10 with spin–orbit coupling": 0.21}, "below_the_conduction_band_eV": {"HSE06": 1.91, "screened hybrid": 2.37, "r²SCAN+rVV10": 1.39, "rev-vdW-DF2": 1.0, "r²SCAN+rVV10 with spin–orbit coupling": 1.35}, "notes_on_the_results": {"caution": ["A carrier spreads over the cell, so this is a shallow, band-like level whose depth is mostly set by the cell's size, above all in the screened hybrid. In r²SCAN+rVV10 it moves by -0.18 eV from Γ to the zone's boundary. In HSE06 the charge 0 is never the lowest (negative U)."]}}, {"transition": "(-1/-2)", "from_the_vacuum_eV": {"HSE06": -4.57, "screened hybrid": -4.61, "r²SCAN+rVV10": -4.61, "rev-vdW-DF2": -4.76, "r²SCAN+rVV10 with spin–orbit coupling": -4.61}, "above_the_valence_band_eV": {"HSE06": 2.49, "screened hybrid": 2.88, "r²SCAN+rVV10": 2.1, "rev-vdW-DF2": 1.76, "r²SCAN+rVV10 with spin–orbit coupling": 2.03}, "below_the_conduction_band_eV": {"HSE06": -0.31, "screened hybrid": 0.17, "r²SCAN+rVV10": -0.47, "rev-vdW-DF2": -0.53, "r²SCAN+rVV10 with spin–orbit coupling": -0.47}}, {"transition": "(+1/-1)", "from_the_vacuum_eV": {"HSE06": -6.36, "screened hybrid": -6.46, "r²SCAN+rVV10": -6.42, "rev-vdW-DF2": -6.39, "r²SCAN+rVV10 with spin–orbit coupling": -6.42}, "above_the_valence_band_eV": {"HSE06": 0.7, "screened hybrid": 1.04, "r²SCAN+rVV10": 0.29, "rev-vdW-DF2": 0.13, "r²SCAN+rVV10 with spin–orbit coupling": 0.23}, "below_the_conduction_band_eV": {"HSE06": 1.48, "screened hybrid": 2.02, "r²SCAN+rVV10": 1.33, "rev-vdW-DF2": 1.09, "r²SCAN+rVV10 with spin–orbit coupling": 1.34}}], "agreement_of_the_methods": "HSE06, r²SCAN+rVV10 and rev-vdW-DF2 agree on the sign of the formation energy from the elements, and span 0.90 eV, or 13% of the largest. HSE06, screened hybrid, r²SCAN+rVV10 and rev-vdW-DF2 agree on its charge at mid-gap. From the vacuum, the 4 functionals' (+2/+1) levels span 0.06 eV, or 3% of HSE06's gap. From the vacuum, the 4 functionals' (+1/0) levels span 0.55 eV, or 25% of HSE06's gap. From the vacuum, the 4 functionals' (0/-1) levels span 0.51 eV, or 23% of HSE06's gap. From the vacuum, the 4 functionals' (-1/-2) levels span 0.19 eV, or 9% of HSE06's gap. From the vacuum, the 4 functionals' (+1/-1) levels span 0.10 eV, or 5% of HSE06's gap.", "states": [{"charge": 2, "method": "HSE06", "net_spin_μB": 1, "structure": "One Nb lies 0.29 Å sideways from a site of Hf, with 1 C at 2.00 Å, 5 S at 2.36, 2.39, 2.47, 2.52 and 2.65 Å and 5 Hf at 3.49, 3.53, 3.59, 3.83 and 4.01 Å. One C lies in the sheet's middle plane, bridging two atoms, with 1 S at 1.76 Å, 1 Nb at 2.00 Å and 1 Hf at 2.20 Å. A site of S is empty, and around it Hf–Hf is 3.98 Å, against 3.65 Å in the perfect sheet. The two sites are 2.55 Å apart. The sheet bends by 0.1 Å across the cell. The Nb and the C are 2.00 Å apart.", "largest_moments_μB": ["C 0.31", "Nb 0.18", "S 0.13", "S 0.08", "S 0.06"], "Bader_charges_e": ["Nb +2.02", "C -0.94"], "one_electron_levels_in_the_gap_eV": {"HSE06": ["0.33: up, filled, 53% on S, 26% on C, 12% on Nb, 10% on Hf", "2.00: up, empty, 37% on S, 32% on Nb, 30% on Hf", "1.49: down, empty, 42% on S, 21% on C, 19% on Nb, 18% on Hf", "2.05: down, empty, 38% on S, 35% on Hf, 26% on Nb"], "r²SCAN+rVV10 with spin–orbit coupling": ["0.20: filled", "0.87: empty", "1.33: empty", "1.38: empty"]}, "charge_correction_eV": 1.89, "nearest_atoms": ["Nb -0.35 -1.38 -0.06", "C 0.58 0.39 -0.05", "S 1.50 -0.10 -1.47", "Hf 1.73 2.26 -0.11", "S -2.04 -2.15 1.39", "S -0.22 -3.28 -1.51", "S 1.47 -2.17 1.41", "S -2.02 -0.17 -1.50", "Hf -2.23 2.14 -0.40", "S 3.34 1.04 1.40", "S -0.19 3.09 -1.55", "Hf 3.47 -1.14 0.11", "Hf -2.11 -4.39 -0.04", "S -3.76 1.03 1.26", "Hf 1.60 -4.33 0.02", "S -2.04 4.02 1.24", "Hf -3.93 -1.12 -0.11", "S 1.56 4.19 1.37"]}, {"charge": 1, "method": "HSE06", "net_spin_μB": 0, "structure": "One Nb lies 0.26 Å sideways from a site of Hf, with 1 C at 1.96 Å, 5 S at 2.37, 2.48, 2.54 (×2) and 2.55 Å and 5 Hf at 3.49 (×2), 3.54, 3.63 and 3.86 Å. One C lies 1.28 Å inwards and 0.60 Å sideways from a site of S, with 1 S at 1.86 Å, 1 Nb at 1.96 Å and 2 Hf at 2.23 and 2.55 Å. The two sites are 2.55 Å apart. The sheet bends by 0.1 Å across the cell. The Nb and the C are 1.96 Å apart.", "Bader_charges_e": ["Nb +2.00", "C -1.19"], "one_electron_levels_in_the_gap_eV": {"HSE06": ["0.16: filled, 54% on S, 25% on C, 11% on Hf, 11% on Nb", "1.99: empty, 38% on S, 34% on Hf, 26% on Nb", "2.10: empty, 44% on Hf, 40% on S, 15% on Nb"], "r²SCAN+rVV10 with spin–orbit coupling": ["0.09 (×2): filled", "1.33 (×2): empty", "1.45 (×2): empty"]}, "charge_correction_eV": 0.47, "nearest_atoms": ["Nb -0.31 -1.35 -0.02", "C 0.38 0.48 0.10", "S 1.47 -0.06 -1.31", "Hf 1.85 2.15 0.00", "S -1.94 -2.26 1.43", "S 1.60 -2.27 1.40", "S -0.09 -3.34 -1.48", "S -2.01 -0.41 -1.64", "Hf -1.75 1.80 -0.37", "S 0.05 3.09 -1.59", "S 3.50 0.93 1.47", "S -1.83 3.84 1.23", "S -3.54 0.87 1.24", "Hf -3.80 -1.27 -0.11", "Hf -1.94 -4.48 -0.05", "Hf 3.54 -1.24 0.13", "Hf 1.70 -4.37 0.00", "S 1.72 4.11 1.46"]}, {"charge": 0, "method": "HSE06", "net_spin_μB": 1, "structure": "One Nb lies 0.05 Å along the normal and 0.33 Å sideways from a site of Hf, with 1 C at 1.87 Å, 5 S at 2.48 (×2), 2.56 (×2) and 2.88 Å and 6 Hf at 3.24 (×2), 3.63 (×2) and 3.87 (×2) Å. One C lies 0.59 Å inwards and 0.08 Å sideways from a site of S, with 1 Nb at 1.87 Å and 2 Hf at 2.17 Å. The two sites are 2.54 Å apart. The Nb and the C are 1.87 Å apart.", "largest_moments_μB": ["S 0.10", "C 0.05"], "Bader_charges_e": ["Nb +1.98", "C -1.47"], "holes_spread_over_the_cell": 1, "one_electron_levels_in_the_gap_eV": {"HSE06": [], "r²SCAN+rVV10 with spin–orbit coupling": ["1.55 (×2): empty"]}, "nearest_atoms": ["Nb 0.00 -0.85 0.00", "C 0.00 0.85 0.79", "Hf 1.70 1.91 -0.03", "Hf -1.71 1.91 -0.03", "S 1.74 -2.16 1.34", "S -1.74 -2.16 1.34", "S 1.83 -0.16 -1.53", "S -1.83 -0.16 -1.53", "S 0.00 -3.30 -1.52", "S 0.00 3.10 -1.52", "Hf 1.78 -4.28 -0.08", "Hf -1.78 -4.28 -0.08", "S -1.80 4.05 1.41", "S -3.60 0.93 1.40", "S 3.61 0.93 1.40", "S 1.81 4.05 1.41", "Hf -3.62 -1.17 -0.02", "Hf 3.61 -1.17 -0.02"], "next_states_found": [{"higher_by_eV": {"HSE06": 0.06}, "net_spin_μB": 1, "structure": "One Nb lies 0.11 Å along the normal and 0.23 Å sideways from a site of Hf, with 1 C at 1.95 Å, 5 S at 2.50 (×4) and 2.82 Å and 6 Hf at 3.39 (×2), 3.64 (×2) and 3.81 (×2) Å. One C lies 0.60 Å inwards and 0.07 Å sideways from a site of S, with 1 Nb at 1.95 Å and 2 Hf at 2.23 Å. The two sites are 2.55 Å apart. The Nb and the C are 1.94 Å apart."}, {"higher_by_eV": {"HSE06": 0.23}, "net_spin_μB": 1, "structure": "One Nb lies 0.27 Å sideways from a site of Hf, with 1 C at 1.98 Å, 5 S at 2.43, 2.52, 2.55 (×2) and 2.61 Å and 5 Hf at 3.34, 3.37, 3.52, 3.64 and 3.82 Å. One C lies 1.31 Å inwards and 0.53 Å sideways from a site of S, with 1 S at 1.88 Å, 1 Nb at 1.98 Å and 2 Hf at 2.21 and 2.37 Å. The two sites are 2.55 Å apart. The sheet bends by 0.1 Å across the cell. The Nb and the C are 1.98 Å apart."}]}, {"charge": -1, "method": "HSE06", "net_spin_μB": 0, "structure": "One Nb lies 0.07 Å along the normal and 0.32 Å sideways from a site of Hf, with 1 C at 1.87 Å, 5 S at 2.49 (×2), 2.56 (×2) and 2.91 Å and 6 Hf at 3.24 (×2), 3.62 (×2) and 3.85 (×2) Å. One C lies 0.58 Å inwards and 0.09 Å sideways from a site of S, with 1 Nb at 1.87 Å and 2 Hf at 2.16 Å. The two sites are 2.55 Å apart. The Nb and the C are 1.88 Å apart.", "Bader_charges_e": ["Nb +1.99", "C -1.50"], "one_electron_levels_in_the_gap_eV": {"HSE06": [], "r²SCAN+rVV10 with spin–orbit coupling": ["1.51 (×2): empty"]}, "charge_correction_eV": 0.47, "nearest_atoms": ["Nb 0.00 -0.85 0.00", "C 0.00 0.85 0.80", "Hf 1.70 1.91 -0.01", "Hf -1.70 1.91 -0.01", "S 1.74 -2.17 1.32", "S -1.74 -2.17 1.33", "S 1.83 -0.14 -1.53", "S -1.83 -0.14 -1.53", "S 0.00 -3.30 -1.57", "S 0.00 3.10 -1.51", "Hf -1.76 -4.27 -0.14", "Hf 1.76 -4.27 -0.15", "S -1.81 4.06 1.42", "Hf -3.61 -1.17 -0.03", "Hf 3.61 -1.17 -0.03", "S 3.61 0.93 1.40", "S 1.81 4.06 1.41", "S -3.61 0.93 1.40"]}, {"charge": -2, "method": "HSE06", "net_spin_μB": 1, "structure": "One Nb lies 0.09 Å along the normal and 0.29 Å sideways from a site of Hf, with 1 C at 1.91 Å, 5 S at 2.55 (×2), 2.59 (×2) and 2.87 Å and 6 Hf at 3.23 (×2), 3.53 (×2) and 3.81 (×2) Å. One C lies 0.57 Å inwards and 0.06 Å sideways from a site of S, with 1 Nb at 1.91 Å and 2 Hf at 2.12 Å. The two sites are 2.55 Å apart. The Nb and the C are 1.90 Å apart.", "largest_moments_μB": ["Nb 0.65", "Hf 0.06", "Hf 0.06"], "Bader_charges_e": ["Nb +1.82", "C -1.58"], "one_electron_levels_in_the_gap_eV": {"HSE06": ["1.43: up, filled, 49% on Nb, 33% on S, 16% on Hf"], "r²SCAN+rVV10 with spin–orbit coupling": ["1.33: filled"]}, "charge_correction_eV": 1.9, "nearest_atoms": ["Nb 0.00 -0.87 0.03", "C 0.00 0.87 0.80", "Hf 1.67 1.88 -0.03", "Hf -1.67 1.89 -0.03", "S 1.77 -2.20 1.39", "S -1.76 -2.20 1.39", "S 1.84 -0.13 -1.57", "S -1.84 -0.13 -1.57", "S 0.00 -3.29 -1.51", "S 0.00 3.12 -1.54", "Hf -3.51 -1.15 -0.04", "Hf 3.52 -1.15 -0.04", "Hf 1.77 -4.25 -0.07", "Hf -1.76 -4.25 -0.07", "S 3.61 0.94 1.39", "S -3.61 0.94 1.39", "S -1.81 4.07 1.39", "S 1.81 4.07 1.39"]}], "lowest_neutral_shapes_of_the_search": [{"method": "r²SCAN+rVV10, roughly, in the small cell", "above_the_lowest_eV": 0.0, "net_spin_μB": 1, "structure": "One Nb lies 0.11 Å along the normal and 0.22 Å sideways from a site of Hf, with 1 C at 1.96 Å, 5 S at 2.50 (×3), 2.51 and 2.80 Å and 6 Hf at 3.37, 3.39, 3.63 (×2) and 3.79 (×2) Å. One C lies 0.58 Å inwards and 0.06 Å sideways from a site of S, with 1 Nb at 1.96 Å and 2 Hf at 2.23 Å. The two sites are 2.55 Å apart. The Nb and the C are 1.97 Å apart."}, {"method": "r²SCAN+rVV10, roughly, in the small cell", "above_the_lowest_eV": 0.59, "net_spin_μB": 1, "structure": "One Nb lies 0.26 Å sideways from a site of Hf, with 1 C at 1.98 Å, 5 S at 2.44, 2.54 (×2), 2.55 and 2.61 Å and 5 Hf at 3.33, 3.39, 3.49, 3.63 and 3.84 Å. One C lies 1.26 Å inwards and 0.52 Å sideways from a site of S, with 1 S at 1.93 Å, 1 Nb at 1.98 Å and 2 Hf at 2.19 and 2.37 Å. The two sites are 2.55 Å apart. The Nb and the C are 1.97 Å apart."}, {"method": "r²SCAN+rVV10, roughly, in the small cell", "above_the_lowest_eV": 0.95, "net_spin_μB": 1, "structure": "One Nb lies 0.11 Å along the normal and 0.42 Å sideways from a site of Hf, with 1 C at 2.06 Å, 5 S at 2.55, 2.57, 2.61, 2.63 and 2.72 Å and 6 Hf at 3.39, 3.41, 3.62, 3.65, 3.89 and 3.91 Å. One C lies 1.41 Å inwards and 0.37 Å sideways from a site of S, with 1 S at 1.87 Å, 1 Nb at 2.06 Å and 2 Hf at 2.20 Å. The two sites are 2.55 Å apart. The Nb and the C are 2.06 Å apart."}], "run_times": ["r²SCAN+rVV10 single point in our DFT code (36 atoms): 14 s on 4 vCPUs (AMD EPYC).", "r²SCAN+rVV10 rough relaxations of the search, up to eight in turn, in our DFT code, 15 runs (36 atoms): 85 to 1,470 s each on 4 vCPUs (AMD EPYC 9755).", "relaxations with a learned potential, and not DFT (36 atoms): 10 s on one shared H100.", "r²SCAN+rVV10 single point in our DFT code, 7 runs (108 atoms): 43 to 265 s each on 16 vCPUs (AMD EPYC, AMD EPYC 9755).", "r²SCAN+rVV10 relaxation in our DFT code, 9 runs (108 atoms): 211 to 565 s each on 16 vCPUs (AMD EPYC 9755, Intel Xeon Platinum 8488C).", "HSE06 single point in our DFT code (108 atoms): 17 s on one H200.", "HSE06 relaxation in our DFT code, 11 runs (108 atoms): 14 to 35 s each on one H100.", "HSE06 search for a lower electronic state in our DFT code, 5 runs (108 atoms): 35 to 64 s each on one H100.", "r²SCAN+rVV10 search for a lower electronic state in our DFT code, 5 runs (108 atoms): 440 to 882 s each on 16 vCPUs (AMD EPYC 9755).", "screened hybrid single point in our DFT code (108 atoms): 38 s on one H200.", "screened hybrid single point with a search for a lower electronic state in our DFT code, 5 runs (108 atoms): 53 to 153 s each on one H100.", "rev-vdW-DF2 single point in our DFT code (108 atoms): 30 s on 16 vCPUs (AMD EPYC).", "rev-vdW-DF2 relaxation with a search for a lower electronic state in our DFT code, 5 runs (108 atoms): 127 to 414 s each on 16 vCPUs (AMD EPYC 9755).", "r²SCAN+rVV10 spin–orbit single point in our DFT code (108 atoms): 22 s on one H100.", "r²SCAN+rVV10 spin–orbit single point with a search for a lower electronic state in our DFT code, 5 runs (108 atoms): 22 to 46 s each on one H100."]}